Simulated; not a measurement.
{"formula": "MgZn3Se4", "space_group": "P-43m", "property": "a dopant's or impurity's charge states, levels and formation energy", "of": {"defect": "O on Se's site"}, "series": ["Guests on Se's site in MgZn3Se4 (P-43m)", "O on Se's site in different crystals"], "results": {"r²SCAN": {"method": {"name": "r²SCAN supercell at one k-point, searched from several starting structures in PBEsol, corrected for its size, and set against HSE06's band edges, with the energies of the states that are stable or nearly so from a larger supercell of 96 atoms", "program": "VASP 6.6.1 for the supercells and the alignment of the band edges, and our DFT code for the host's permittivities, gap in HSE06 and competing phases, with our own scripts for the search, the relaxations and the size correction", "known_error": "As it's run here, against 16 measured levels of s and p elements on a site (12 in Si or Ge), this method was 0.09 eV off on average, or 7% of the gap (34% at worst), where guessing mid-gap is 31% off. That passed our mark. It gave no value for 2 more. The tests of the method as it's run here weren't blind: the calculation, and our rules for which values count, were refined after results on those cases had been seen, though nothing was fitted to them. Formation energies were checked only for 8 interstitial 3d metals in Si, and were 0.43 eV (16%) from measured ones on average, and mostly too low.", "formation_energies": "They are VASP's, all raised by 0.08 eV, which is our DFT code's difference from it on single points at a charge of 0, each with its own elements. That is because VASP's PAW files here are lighter."}, "values": {"host_band_gap_in_HSE06_eV": 2.64, "stable_charges": [0], "transition_levels": [], "formation_energy_with_fermi_level_at_valence_band_top_eV": {"+2": 3.15, "0": 2.18, "-1": 5.39, "-2": 8.19}, "formation_energy_with_fermi_level_in_mid_gap_eV": 2.18, "growth_for_these_energies": {"favours_the_defect": "most", "chemical_potentials_from_elements_at_0_K_eV": {"O": -3.04, "Se": -0.04}, "in_equilibrium_with": ["the phases into which the crystal would decompose, in its place", "solid MgSe from the Materials Project", "solid MgO from the Materials Project"]}}, "bader_charges": {"method": "Bader's partition of r²SCAN's density in our DFT code, on VASP's structures and spins, in units of e. They are usually much smaller than formal charges.", "by_the_cell's_charge": {"0": {"guest": -1.39, "atom_that_it_replaces": -1.04, "nearest_neighbours": [{"element": "Mg", "count": 1, "mean_charge": 1.68, "in_the_perfect_crystal": 1.64}, {"element": "Zn", "count": 3, "mean_charge": 0.95, "in_the_perfect_crystal": 0.84}]}}}, "second_code": {"method": "Our DFT code repeated the stable states in r²SCAN as single points on VASP's structures and spins, with its own PAW files and its own energies of the elements. It then searched each for a lower electronic state, with the spin free and the atoms held. The structures, the band edges, any change in a larger supercell and any hydrogen-like estimate are taken from the first calculation, so those aren't checked.", "formation_energy_from_the_elements_in_mid_gap": {"VASP_eV": -0.9, "dft_eV": -0.82, "difference_as_percent": 8.6}, "search_by_charge": {"0": "It found no state more than 0.05 eV lower."}}}, "HSE06": {"method": {"name": "HSE06 supercell at one k-point, with the atoms relaxed from where r²SCAN left them after a search in PBEsol, and corrected for its size, with r²SCAN's changes of energy in a larger supercell of 96 atoms", "program": "Our DFT code, after the semilocal runs in VASP 6.6.1, with our own scripts for the search, the relaxations and the size correction", "known_error": "As it's run here, against 18 measured levels of s and p elements on a site (13 in Si or Ge), this method was 0.08 eV off on average, or 9% of the gap (36% at worst), and mostly too high, where guessing mid-gap is 32% off. That passed our mark. The tests of the method as it's run here weren't blind: the calculation, and our rules for which values count, were refined after results on those cases had been seen, though nothing was fitted to them."}, "values": {"host_band_gap_eV": 2.64, "stable_charges": [0], "transition_levels": []}}, "DD-RSH-CAM": {"method": {"name": "DD-RSH-CAM supercell at one k-point, with the atoms relaxed from where r²SCAN left them after a search in PBEsol, and corrected for its size, with r²SCAN's changes of energy in a larger supercell of 96 atoms", "program": "Our DFT code, after the semilocal runs in VASP 6.6.1, with our own scripts for the search, the relaxations and the size correction", "known_error": "As it's run here, against 16 measured levels of s and p elements on a site (13 in Si or Ge), this method was 0.10 eV off on average, or 10% of the gap (42% at worst), and mostly too high, where guessing mid-gap is 31% off. That passed our mark. It gave no value for 2 more. The tests of the method as it's run here weren't blind: the calculation, and our rules for which values count, were refined after results on those cases had been seen, though nothing was fitted to them."}, "values": {"host_band_gap_eV": 3.37, "stable_charges": [0], "transition_levels": []}}}, "agreement": "The functionals r²SCAN, HSE06 and DD-RSH-CAM agree that this defect stays neutral, with no donor or acceptor level. These results aren't independent: the hybrids start from r²SCAN's structures and spins, or from each other's, and try no other charge, and r²SCAN takes HSE06's band edges.", "formation_energy_from_the_elements_in_mid_gap": {"about": "The guest comes from its element at 0 K, and any atom that it replaces returns to its own, so no compound limits their chemical potentials. The Fermi level is in the middle of HSE06's gap, and each method has its own lowest charge there. The elements have r²SCAN's structures and magnetic orders in each method, but for weak moments and moves worth under 0.05 eV, and any change that r²SCAN found in a larger supercell is added in each. Unless it's noted otherwise, the r²SCAN and rev-vdW-DF2 values are VASP's, shifted by our DFT code's difference from it on single points in r²SCAN. The HSE06 value comes from the same code and supercells as its levels, with no dispersion forces. The rev-vdW-DF2 value comes from single points in VASP on r²SCAN's structures and spins, at each charge within 0.5 eV of the lowest in r²SCAN. HSE06's and rev-vdW-DF2's formation energies haven't been checked against measurements.", "r²SCAN": {"program": "VASP, shifted towards our DFT code", "charge": 0, "energy_eV": -0.82}, "HSE06": {"program": "our DFT code", "charge": 0, "energy_eV": -0.71, "by_charge_with_fermi_level_at_valence_band_top_eV": {"0": -0.71}}, "rev-vdW-DF2": {"program": "VASP, shifted towards our DFT code", "charge": 0, "energy_eV": -1.28}, "agreement": {"on_the_sign": "they agree", "spread_eV": 0.57, "spread_as_percent_of_the_mean_size": 61}}, "explaining_quantities": {"about": "These are for the first supercell, and the charges that came out stable, except those whose energy is only an estimate. Each functional relaxes from the last one's structure, and stops once it's predicted to gain under 8 meV more (16 in r²SCAN, after its first step), so distances may be a few hundredths of an Å off its own minimum, or still the last one's. One k-point can split bonds that should be equal, by as much as 6% for a soft centre in a narrow gap, and so a splitting of that size doesn't show a real distortion. A guest's move off its site may be false too. Orbitals are Kohn–Sham ones at the supercell's one k-point, which misses the band edges, and count from that functional's own valence-band top with no correction for the cell's charge, so they aren't transition levels. The nearest atoms needn't all be bonded.", "host_band_edges_on_r²SCAN's_structure_with_the_mean_potentials_aligned": {"r²SCAN": {"valence_band_top_eV": 0.0, "conduction_band_bottom_eV": 2.13}, "HSE06": {"valence_band_top_eV": -0.35, "conduction_band_bottom_eV": 2.29}}, "host_static_permittivity_in_r²SCAN_principal_values": [8.8, 8.8, 8.8], "r²SCAN": {"moments_and_shares": "within VASP's atomic spheres", "nearest_atoms_of_the_replaced_atom_Å": {"Zn": [2.46, 2.46, 2.47], "Mg": [2.54]}, "by_charge": {"0": {"no_atom_moved_in_this_functional": true, "nearest_atoms_Å": {"Mg": [2.02], "Zn": [2.1, 2.1, 2.1]}, "guest_off_its_site_Å": 0.03, "largest_move_of_a_host_atom_Å": 0.49, "the_cell's_moment_μB": 0, "highest_filled_orbital": {"eV": -0.36, "percent_on_the_guest": 0}, "lowest_empty_orbital": {"eV": 2.76, "percent_on_the_guest": 8}}}}, "HSE06": {"moments_and_shares": "Hirshfeld's and Voronoi's, in our DFT code", "nearest_atoms_of_the_replaced_atom_Å": {"Zn": [2.47, 2.47, 2.47], "Mg": [2.54]}, "by_charge": {"0": {"no_atom_moved_in_this_functional": true, "nearest_atoms_Å": {"Mg": [2.02], "Zn": [2.1, 2.1, 2.1]}, "guest_off_its_site_Å": 0.03, "largest_move_of_a_host_atom_Å": 0.49, "the_cell's_moment_μB": 0, "highest_filled_orbital": {"eV": -0.37, "percent_on_the_guest": 0}, "lowest_empty_orbital": {"eV": 3.37, "percent_on_the_guest": 11}}}}, "DD-RSH-CAM": {"moments_and_shares": "Hirshfeld's and Voronoi's, in our DFT code", "nearest_atoms_of_the_replaced_atom_Å": {"Zn": [2.47, 2.47, 2.47], "Mg": [2.53]}, "by_charge": {"0": {"nearest_atoms_Å": {"Mg": [2.0], "Zn": [2.09, 2.09, 2.09]}, "guest_off_its_site_Å": 0.04, "largest_move_of_a_host_atom_Å": 0.49, "the_cell's_moment_μB": 0, "highest_filled_orbital": {"eV": -0.34, "percent_on_the_guest": 0}, "lowest_empty_orbital": {"eV": 4.04, "percent_on_the_guest": 11}}}}}, "structure": {"host": {"relaxed_in": "r²SCAN", "relaxed_by": "our DFT code", "cell": {"a": 5.738}, "sites": [["Mg", "1a", 0, 0, 0], ["Zn", "3c", 0, 0.5, 0.5], ["Se", "4e", 0.2562, 0.2562, 0.2562]], "starting_structure": "an ordered model of a disordered alloy, made by putting other elements into a structure from the Materials Project or the Crystallography Open Database and relaxing it with the learned potential PET-OMat"}, "defect_in_r²SCAN": {"supercell_vectors_Å": [[-5.738, -5.738, 5.738], [-5.738, 5.738, 5.738], [-5.738, 0.0, -11.475]], "the_16_nearest_atoms_from_the_guest_by_charge_Å": {"0": [["Mg", -1.17, -1.16, -1.17], ["Zn", 1.21, 1.2, -1.23], ["Zn", -1.23, 1.2, 1.2], ["Zn", 1.21, -1.23, 1.2], ["Se", 2.74, 0.02, 2.73], ["Se", 0.01, 2.74, 2.73], ["Se", 2.73, 2.74, 0.0], ["Se", 0.0, -2.82, 2.73], ["Se", 0.01, 2.73, -2.84], ["Se", 2.74, -2.83, -0.01], ["Se", -2.84, 2.74, 0.01], ["Se", -2.86, 0.02, 2.76], ["Se", 2.74, 0.02, -2.87], ["Se", -2.85, -2.83, -0.02], ["Se", -0.02, -2.83, -2.85], ["Se", -2.84, -0.02, -2.85]]}}}, "notes": {"on all the methods": ["Charges from +2 to −2 were calculated, in a supercell of 48 atoms whose images lie 9.9 Å apart. There, at one mean-value k-point, away from Γ, VASP relaxed 43 defect structures with PBEsol, and then, with r²SCAN, the best at each charge that the defect held. A relaxation stops, often at its first step in the second functional, once it is predicted to gain under 4 meV more in the first or 8 meV in the second (16 after its first step), and that gain is counted. One that runs out of steps may have up to 50 meV left. The size correction (after Kumagai and Oba) uses a static permittivity of 8.8. Of the structures in PBEsol, 12 began from random distortions, at a charge of 0. Where PBEsol left other forms near the best there, the lowest few were relaxed in r²SCAN too. Last, seven in PBEsol began from the best structure of a nearby charge. That stage found no clearly lower state that is counted.", "An electron that might trap itself beside it wasn't sought.", "Only the nearest neighbours are listed, so longer bonds may be left out.", "Every value leaves out spin–orbit coupling, which in r²SCAN narrows the host's gap by 0.12 eV (6%).", "The host was relaxed with its symmetry kept. On a coarser k-mesh that both codes took, VASP's gap with the supercell's PAW files differs from our DFT code's in HSE06 by −0.017 eV (−0.7%), and in DD-RSH-CAM by −0.040 eV (−1.2%).", "DD-RSH-CAM's share of exact exchange comes from the electronic permittivity in r²SCAN, and wasn't made self-consistent. Fitted to the screening in the random-phase approximation on r²SCAN's bands, its inverse range is 1.21 Å⁻¹.", "The search can still miss a lower structure. In 91 settled defects of a random sample, twelve further random starting structures at each charge that they held lowered the least energy at some Fermi level by over 0.1 eV in 11, in r²SCAN's first supercell. The median of those falls was 0.4 eV (17% of the gap), and the largest 1.9 eV. Counting unstable charges too, 27 of 424 states fell by over 0.1 eV. This record's values include no such further random structures.", "To scale any error here, 0.1 eV is 3.8% of this crystal's gap in HSE06. The tests and other runs of ours that the methods' notes cite mostly used earlier builds of the programs."], "on r²SCAN": ["Aligned by the mean electrostatic potential, HSE06's valence-band top lies 0.35 eV below r²SCAN's, and its conduction-band bottom 0.17 eV above r²SCAN's, whose gap is 2.13 eV with the supercell's settings. Unless it is said below, a deep level stays put while those edges move, so its depth changes by that edge's shift.", "With r²SCAN, VASP also relaxed the states that are stable or nearly so in a larger supercell, of 96 atoms whose images lie 14.1 Å apart, and corrected them likewise. That changed their energies by −0.03 eV at 0. The results include those changes, while the structures are the first cell's. Any other charge takes the change of the nearest one that was repeated. Counting from the valence-band top, the first cell alone gave no level in the gap.", "The defect is neutral at every Fermi level, with no level in the gap. No positive state was found to be stable in the gap (though the crossing (+2/0) lies only 0.49 eV inside the valence band).", "At a charge of 0, it has 1 Mg at 2.02 Å and 3 Zn at 2.10 Å, where Se had 3 Zn at 2.46 Å and 1 Mg at 2.55 Å.", "At a charge of −2 it or the atoms near it can rearrange, but the best such structure that was found misses being stable by 0.73 eV where it comes nearest: it has 1 Mg at 1.89 Å and 2 Zn at 1.89 to 1.95 Å, where Se had 3 Zn at 2.46 Å and 1 Mg at 2.55 Å (of which 1 Zn is now 3.35 Å away), and lies 1.0 Å off the site, and one Zn atom has moved 1.5 Å towards the defect's site.", "These energies put the crystal 14 meV per atom above its competing phases of other formulas, which is within the functional's error, so it is taken as level with them, which narrows the chemical potentials' range or fixes them.", "With the Fermi level at the valence-band top, the formation energy is 5.53 eV at a charge of +1. By these runs that charge is never stable, and in a larger cell the defect may not keep it.", "O₂ is taken as no richer than at 1000 K and 1 bar, and all else is at 0 K.", "HSE06 often makes so wide a gap too narrow, by a few tenths of an eV or, in the widest, by over 2 eV, so levels may lie further from one edge or both than is given, and one just inside the true gap may be missed. The edges' error also passes into the formation energies of charged states, and of those with a shallow or localised carrier.", "The chemical potentials rest on energies at 0 K in r²SCAN, by our DFT code, of the elements, the host and any competing phases, each relaxed within its symmetry and searched for lower magnetic states in small cells. Those phases were picked from lists of known and predicted crystals by earlier calculations and learned potentials' estimates, so one may have been missed. Unmeasured cells that seem to be only the host with a little of the guest weren't counted.", "The formation energy depends only on the difference between the two chemical potentials, and other pairs may give the same."], "on HSE06": ["Our DFT code then relaxed the perfect cell and five of the defect's structures in HSE06, on the same lattice. The perfect cell's atoms moved by up to 0.01 Å, which gained 0.00 eV, and the defect's structures were given the same moves beforehand. The valence-band top and the gap of 2.64 eV are HSE06's by our DFT code for the crystal's own cell, whose atoms were relaxed likewise, but on a k-mesh and with its symmetry kept. That hardly changed the gap.", "At each structure's end our DFT code searched for a lower electronic state, with the net spin free. The atoms were held in that search, so it can miss a state that is lower only once they have moved. For the states that count it found none more than 0.03 eV lower.", "With r²SCAN, VASP also relaxed the states that are stable or nearly so in a larger supercell, of 96 atoms whose images lie 14.1 Å apart, and corrected them likewise. That changed their energies by −0.03 eV at 0. HSE06 wasn't run in that cell, and its energies at those charges are given the same changes. Any other charge takes the change of the nearest one that was repeated.", "The defect is neutral at every Fermi level, with no level found in the gap. No positive state was found to be stable in the gap (though the crossing (+2/0) lies only 0.38 eV inside the valence band). No negative state was found to be stable in the gap.", "Counting from the valence-band top, the study from r²SCAN's energies, in the same gap, has no level in the gap.", "At a charge of 0, it has 1 Mg at 2.02 Å and 3 Zn at 2.10 Å, where Se had 3 Zn at 2.47 Å and 1 Mg at 2.54 Å.", "At a charge of +2 it can rearrange, but the best such structure that was found misses being stable by 0.76 eV where it comes nearest: it has 1 Se at 1.84 Å, 1 Mg at 2.00 Å and 1 Zn at 2.08 Å, where Se had 3 Zn at 2.47 Å and 1 Mg at 2.54 Å (of which 2 Zn are now 3.08 to 4.32 Å away), and lies 1.2 Å off the site, and one Se atom has moved 1.5 Å towards the defect's site.", "The defect's own relaxation in HSE06 gained 0.02 eV at +2, 0.04 eV at +1, 0.00 eV at 0, 0.00 eV at −1 and 0.01 eV at −2.", "HSE06 often makes so wide a gap too narrow, by a few tenths of an eV or, in the widest, by over 2 eV, so levels may lie further from one edge or both than is given, and one just inside the true gap may be missed."], "on DD-RSH-CAM": ["Our DFT code then relaxed the perfect cell and five of the defect's structures in DD-RSH-CAM, on the same lattice. The perfect cell's atoms moved by up to 0.02 Å, which gained 0.03 eV, and the defect's structures were given the same moves beforehand. The valence-band top and the gap of 3.37 eV are DD-RSH-CAM's by our DFT code for the crystal's own cell, whose atoms were relaxed likewise, but on a k-mesh and with its symmetry kept. That widened the gap by 0.01 eV. DD-RSH-CAM's share of exact exchange falls from 100% at short range to 17% at long range, which is the inverse of the crystal's electronic permittivity, and is half way between at 0.4 Å.", "At each structure's end our DFT code searched for a lower electronic state, with the net spin free. The atoms were held in that search, so it can miss a state that is lower only once they have moved. For the states that count it found none more than 0.03 eV lower.", "With r²SCAN, VASP also relaxed the states that are stable or nearly so in a larger supercell, of 96 atoms whose images lie 14.1 Å apart, and corrected them likewise. That changed their energies by −0.03 eV at 0. DD-RSH-CAM wasn't run in that cell, and its energies at those charges are given the same changes. Any other charge takes the change of the nearest one that was repeated.", "The defect is neutral at every Fermi level, with no level found in the gap. No positive state was found to be stable in the gap (though the crossing (+2/0) lies only 0.13 eV inside the valence band). No negative state was found to be stable in the gap (though the crossing (0/−1) lies only 0.39 eV inside the conduction band).", "Counting from the valence-band top, the study from r²SCAN's energies, in HSE06's gap of 2.6 eV, has no level in the gap.", "At a charge of 0, it has 1 Mg at 2.00 Å and 3 Zn at 2.09 Å, where Se had 3 Zn at 2.47 Å and 1 Mg at 2.53 Å.", "At a charge of +2 it can rearrange, but the best such structure that was found misses being stable by 0.26 eV where it comes nearest: it has 1 Se at 1.80 Å, 1 Mg at 1.98 Å and 1 Zn at 2.07 Å, where Se had 3 Zn at 2.47 Å and 1 Mg at 2.53 Å (of which 2 Zn are now 3.08 to 4.31 Å away), and lies 1.3 Å off the site, and one Se atom has moved 1.5 Å towards the defect's site.", "The defect's own relaxation in DD-RSH-CAM gained 0.05 eV at +2, 0.11 eV at +1, 0.02 eV at 0, 0.03 eV at −1 and 0.05 eV at −2."]}, "run_times": ["HSE06 single point, with a search for lower states, in our DFT code (48 atoms): 415 s on 8 vCPUs (Intel Xeon).", "HSE06 relaxation, with a search for lower states, in our DFT code, 6 runs (48 atoms): 206 to 2,105 s each on 8 vCPUs (AMD EPYC, Intel Xeon).", "HSE06 band edges of the host in our DFT code, 2 runs (8 atoms): 32 to 34 s each on 16 vCPUs (Intel Xeon).", "HSE06 relaxation of the host's own cell in our DFT code (8 atoms): 14 s on 8 vCPUs (AMD EPYC).", "DD-RSH-CAM single point, with a search for lower states, in our DFT code (48 atoms): 367 s on 8 vCPUs (AMD EPYC).", "DD-RSH-CAM relaxation, with a search for lower states, in our DFT code, 6 runs (48 atoms): 339 to 1,924 s each on 8 vCPUs (AMD EPYC, Intel Xeon).", "DD-RSH-CAM band edges of the host in our DFT code, 2 runs (8 atoms): 69 to 72 s each on 16 vCPUs (Intel Xeon).", "DD-RSH-CAM relaxation of the host's own cell in our DFT code (8 atoms): 32 s on 8 vCPUs (Intel Xeon).", "HSE06 single point of a reference in our DFT code, 2 runs (2 to 3 atoms): 10 to 26 s each on 8 vCPUs (AMD EPYC).", "r²SCAN single point, with a search for lower states, in our DFT code, 2 runs (48 atoms): 72 to 136 s each on 8 vCPUs (Intel Xeon).", "r²SCAN single point of a reference in our DFT code, 2 runs (2 to 3 atoms): 4 to 9 s each on 8 vCPUs (AMD EPYC)."]}